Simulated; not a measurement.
{"molecule": "Hf(NMe2)(OMe)", "what": "The cross section and rate for the ionisation of (dimethylamido)(methoxo)hafnium by electrons, with its polarisability, in the gas", "formula": "C3H9HfNO", "ligands": {"NMe2": "dimethylamido", "OMe": "methoxo"}, "about": "Each species is calculated as one molecule in vacuum, in its lowest form found. Molecules are chosen to fill series, and some have never been made.", "series": ["The ions of Hf(OMe)X, in the gas", "The ions of Hf(NMe2)X, in the gas", "The ions of Hf(NMe2)ₙ(OMe), in the gas", "The ions of Hf(NMe2)₂₋ₙ(OMe)ₙ, in the gas"], "method": {"structure": "The lowest form found of the neutral, a singlet, from starts that the learned potential OrbMol-v2 proposed. It was relaxed in ωB97X-D3(BJ), in PySCF.", "cross_section": "The binary-encounter-Bethe (BEB) model of Kim and Rudd (Phys. Rev. A 50, 3954), a formula with no fitted constant, on the binding and kinetic energies of Hartree–Fock orbitals from PySCF 2.15.1. Those are in def2-TZVP. The level with the largest share (100%) of the orbital that ωB97X-D3(BJ)'s ion lacks is moved to ωB97M-V's vertical ionisation energy, as is any that lies above that, and the others keep Hartree–Fock's energies, which are often too deep. The rates depend strongly on those levels, so they're rougher than the peak. It's the total over all the ions that a collision gives, but leaves out excitation followed by autoionisation. Orbitals of like energies are listed together. Atoms beyond Ne have that basis uncontracted, and SBKJC core potentials, after Huo and Kim (Chem. Phys. Lett. 319, 576). Ionisation from those cores is left out.", "on_G₀W₀'s_levels": "The same sum, on ωB97X-D3(BJ)'s orbitals in that basis, with their binding energies from PySCF's G₀W₀ (density-fitted, by analytic continuation), and with no level moved. Each estimates a band of the photoelectron spectrum, without spin–orbit coupling, though beyond about 20 eV a real band often breaks up into satellites. Levels that DFT puts deeper than 40 eV only keep DFT's energies, and are marked so. A level's make-up is Löwdin's, in the free atoms' orbitals.", "dipole_and_polarisability": "ωB97M-V without its VV10 term, in PySCF, with all electrons in x2c-TZVPPall and diffuse functions. The polarisability is the electronic part alone, from the dipole in small static fields."}, "checks_against_measurements": ["On 1 measured peak cross section of a transition metal's compound, BEB on Hartree–Fock's levels is off by 0.30 Å² (2.0%), but that is too few to judge. BEB on G₀W₀'s levels is off by 9.7%.", "The rates, and the cross sections away from the peak, aren't checked.", "On 23 measured first photoelectron bands of transition metals' compounds (mostly closed shells), G₀W₀ is off by a mean of 0.25 eV (2.6%) and at most 0.7 eV, which passes the limit of 5% that was set beforehand. Their deeper levels aren't checked.", "On 16 measured polarisabilities (of hydrides, halides, three metallocenes and OsO4), ωB97M-V is off by a mean of 0.31 Å³ (3.6%), which passes the limit of 6% that was set beforehand, as do its trends. It had no case like this one, so this counts as unchecked."], "vertical_ionisation_energy_eV": {"ωB97M-V": 6.36, "PBE0-D3(BJ)": 6.1, "r²SCAN-D4": 5.93, "B2GP-PLYP-D3(BJ)": 6.18, "CCSD(T)": 6.38}, "Hartree–Fock_orbitals_[binding_eV,kinetic_eV,electrons]": [[6.1, 15.7, 2, "moved to the ionisation energy"], [9.6, 38.8, 2], [12.2, 48.8, 4], [12.8, 42.4, 2], [14.1, 33.5, 2], [14.8, 27.4, 2], [16.3, 38.2, 2], [16.8, 33.5, 2], [16.8, 37.9, 4], [16.9, 27.0, 2], [17.5, 36.4, 2], [22.5, 40.1, 2], [24.7, 43.8, 2], [26.0, 36.7, 2], [32.0, 47.3, 2], [35.5, 71.0, 2], [45.1, 43.5, 6], [81.7, 33.2, 2], [306.5, 436.0, 6], [422.7, 601.9, 2], [559.0, 794.4, 2]], "BEB_cross_section_Å²": {"8 eV": 0.994, "10 eV": 2.11, "12 eV": 3.19, "15 eV": 4.95, "20 eV": 8.25, "30 eV": 13.0, "50 eV": 16.6, "70 eV": 17.3, "100 eV": 16.7, "200 eV": 13.2, "500 eV": 7.75, "1000 eV": 4.7}, "its_peak": {"eV": 70, "Å²": 17.3}, "BEB_rate_coefficient_for_Maxwellian_electrons_m³_per_s": {"kT = 2 eV": {"value": 2.4e-15, "with_the_methods'_highest_and_lowest_ionisation_energies": [2.3e-15, 3.2e-15]}, "kT = 3 eV": {"value": 1e-14, "with_the_methods'_highest_and_lowest_ionisation_energies": [9.9e-15, 1.2e-14]}, "kT = 5 eV": {"value": 3.9e-14, "with_the_methods'_highest_and_lowest_ionisation_energies": [3.9e-14, 4.5e-14]}, "kT = 10 eV": {"value": 1.5e-13, "with_the_methods'_highest_and_lowest_ionisation_energies": [1.5e-13, 1.6e-13]}}, "on_G₀W₀'s_levels": {"G₀W₀_levels_[binding_eV,kinetic_eV,electrons,make-up]": [[6.2, 17.2, 2, "65% Hf 6s, 29% Hf 5d"], [8.7, 39.9, 2, "64% N 2p"], [10.9, 51.5, 4, "57% O 2p"], [11.6, 43.5, 2, "33% N 2p, 20% C 2p"], [13.3, 33.8, 2, "52% C 2p, 33% H 1s"], [14.0, 28.0, 2, "59% C 2p, 38% H 1s"], [15.1, 42.9, 2, "40% C 2p, 22% O 2p"], [15.5, 33.6, 4, "47% C 2p, 22% H 1s"], [15.5, 38.6, 2, "41% C 2p, 22% O 2p"], [15.6, 26.5, 2, "52% C 2p, 25% H 1s"], [16.1, 35.9, 2, "39% C 2p"], [20.0, 41.1, 2, "32% H 1s, 22% C 2s"], [22.0, 45.8, 2, "36% C 2s, 31% H 1s"], [23.0, 37.9, 2, "47% C 2s, 31% H 1s"], [27.3, 47.9, 2, "41% N 2s, 27% C 2s"], [30.1, 71.4, 2, "62% O 2s"], [40.9, 43.4, 6, "97% Hf 5p", "DFT's"], [73.2, 33.7, 2, "98% Hf 5s", "DFT's"], [280.5, 435.6, 6, "99% C 1s", "DFT's"], [391.7, 601.4, 2, "100% N 1s", "DFT's"], [522.8, 793.8, 2, "100% O 1s", "DFT's"]], "BEB_cross_section_Å²": {"8 eV": 1.12, "10 eV": 2.39, "12 eV": 3.72, "15 eV": 5.85, "20 eV": 9.86, "30 eV": 15.2, "50 eV": 19.1, "70 eV": 19.7, "100 eV": 18.9, "200 eV": 14.8, "500 eV": 8.61, "1000 eV": 5.21}, "its_peak": {"eV": 68, "Å²": 19.7}, "BEB_rate_coefficient_for_Maxwellian_electrons_m³_per_s": {"kT = 2 eV": 2.8e-15, "kT = 3 eV": 1.2e-14, "kT = 5 eV": 4.6e-14, "kT = 10 eV": 1.7e-13}, "agreement": "Its first level, at 6.18 eV, is 3% below ωB97M-V's vertical ionisation energy. Its peak is 14% above that on Hartree–Fock's levels, and its rate at kT = 3 eV is 17% above theirs."}, "in_ωB97M-V": {"dipole_moment_D": 1.51, "mean_polarisability_Å³": 19.4}, "atoms_in_ωB97X-D3(BJ)_Å": "Hf 0.000 0.000 0.000; C 1.326 2.483 1.515; N 0.201 1.738 0.994; C -1.081 2.388 1.238; H 1.253 2.616 2.611; H 2.266 1.950 1.301; H 1.395 3.489 1.058; H -1.914 1.784 0.823; H -1.138 3.382 0.758; H -1.283 2.507 2.319; C 2.500 -1.913 -0.839; O 1.276 -1.274 -0.595; H 2.636 -2.070 -1.921; H 2.523 -2.894 -0.337; H 3.343 -1.307 -0.464", "run_times": ["ωB97X-D3(BJ) relaxations of a neutral species, with its vibrations, and its single points in four functionals and with spin–orbit coupling, and its ions at that structure, its Hartree–Fock orbitals and its dipole in small fields, in PySCF (15 atoms): 653 s on 8 vCPUs (AMD EPYC).", "ωB97X-D3(BJ) single points of a neutral and its cation, with the neutral's Hartree–Fock orbitals and G0W0 levels, in PySCF (15 atoms): 63 s on 8 vCPUs (Intel Xeon)."]}